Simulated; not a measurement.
{"formula": "Ca3Fe4P4", "space_group": "I-43m", "property": "altermagnetism and spin splitting", "method": {"name": "r²SCAN", "program": "dft", "known_error": "Its classing of a given order agreed with a second analysis for all 137 antiferromagnets in our tests, so it is as sure as the calculated order and structure."}, "notes": ["The remaining notes are on the crystal's structure and ground state.", "r²SCAN puts the magnetic metals Cr, Fe and Co too low in energy beside many of their compounds, so one that has been made can seem unstable, most of all where that element is among its competing phases.", "r²SCAN's large moments can open a gap in a chalcogenide or pnictide of Fe, Co or Ni that is really a metal, as FeSe is, though a real gap may also be over twice as wide.", "r²SCAN can choose the wrong magnetic order, or give one to a crystal that really has none."], "values": {"is_altermagnet": false, "largest_spin_moment_within_a_sphere_μB": 2.28, "best_other_order_less_best_altermagnet_meV_per_magnetic_atom": -154}, "structure": {"cell": {"a": 7.148}, "sites": [["Ca", "6b", 0, 0.5, 0.5], ["Fe", "8c", 0.1328, 0.1328, 0.1328], ["P", "8c", 0.3132, 0.3132, 0.3132]], "relaxed_in": "r²SCAN", "starting_structure": "a calculated one from the Alexandria database"}, "ground_state": {"method": "r²SCAN", "program": "dft", "energy_above_hull_meV_per_atom": 56, "magnetic_order": "antiferromagnetic"}, "notes_on_the_results": {"notes": ["In the calculated order, spins are parallel out to 2.69 Å, and opposed in all of the Fe–Fe pairs at 4.29 Å and in none at 5.58 Å. The real crystal's pattern can be another.", "It isn't an altermagnet, since a translation takes one spin's atoms to the other's, which makes the two spins' bands the same at every k-point. Of the orders that were searched, the best altermagnet lies 154 meV per Fe higher. That compares the best order of each sort on the structure and k-points of the search's rougher runs, and so leaves out what each gains by relaxing."]}}